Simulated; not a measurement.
{"formula": "Ba2(CN2)Cl2", "space_group": "C2/m", "property": "relaxed structure and formation energy", "method": {"name": "r²SCAN+rVV10", "program": "dft"}, "notes": ["A learned potential took the relaxation's first steps, and DFT finished it. No distortion of lower symmetry was looked for, except any that an order of spins or orbitals brings, so the crystal may be unstable against one.", "The hull is built from a list of measured and predicted phases of these elements, in the same method. Most of those were relaxed by a learned potential and then loosely by DFT, which in a few left the potential's cell as it was.", "The formation energy is relative to bcc Ba, graphite, N₂ molecules and Cl₂ molecules.", "Our list of phases has no other structure of this formula, so none was compared.", "The gap in r²SCAN+rVV10 is typically 20 to 30% too narrow, by our tests."], "structure": {"cell": {"a": 10.008, "b": 4.559, "c": 7.557, "beta": 97.31}, "sites": [["Ba", "4i", 0.3224, 0, 0.229], ["C", "2a", 0, 0, 0], ["N", "4i", 0.1119, 0, 0.9485], ["Cl", "4i", 0.3662, 0, 0.6519]], "relaxed_in": "r²SCAN+rVV10", "before_relaxation": {"source": "a calculated one, made by putting other elements into a structure from the Materials Project or the Crystallography Open Database and relaxing it with the learned potential PET-OMat", "space_group": "C2/m", "cell": {"a": 10.063, "b": 4.605, "c": 7.814, "beta": 96.95}, "sites": [["Ba", "4i", 0.3207, 0, 0.2295], ["C", "2a", 0, 0, 0], ["N", "4i", 0.1127, 0, 0.9507], ["Cl", "4i", 0.366, 0, 0.6456]]}}, "values": {"formation_energy_eV_per_atom": -1.876, "energy_above_hull_meV_per_atom": 0, "cohesive_energy_eV_per_atom": 5.36, "band_gap_eV": 4.35, "gap_is_direct": false, "least_direct_gap_eV": 4.48, "density_g_per_cm3": 3.74, "volume_Å3_per_atom": 24.43, "magnetic_order": "none", "dimensions_of_bonding": 3, "is_polar": false, "nearest_neighbours_Å": {"C–N": 1.23, "Ba–N": 2.77, "Ba–Cl": 3.13}, "neighbours": {"Ba": "3 N (2 at 2.77 and 1 at 2.79 Å) and 4 Cl (1 at 3.13, 2 at 3.16 and 1 at 3.17 Å)", "C": "2 N at 1.23 Å (180° apart)", "N": "1 C at 1.23 Å and 3 Ba (2 at 2.77 and 1 at 2.79 Å)", "Cl": "4 Ba (1 at 3.13, 2 at 3.16 and 1 at 3.17 Å)"}, "shortest_distances_of_other_pairs_Å": {"Ba–C": 3.46}, "lowest_mixture_of_other_formulas": [{"formula": "BaCN2", "space_group": "I4/mcm", "share_of_atoms": 0.571, "formation_energy_eV_per_atom": -0.992, "structure_is_from": "our own calculations"}, {"formula": "BaCl2", "space_group": "Pnma", "share_of_atoms": 0.429, "formation_energy_eV_per_atom": -3.03, "structure_is_from": "the Materials Project"}], "energy_above_that_mixture_meV_per_atom": -11}, "notes_on_the_results": {"notes": ["Through its 3 N and 4 Cl, Ba shares edges with 7 Ba, and corners with 4 Ba. That count leaves out C.", "The relaxed crystal is itself among the listed phases, one from OQMD.", "No moments survive from a start with parallel spins.", "The band gap is indirect, from the zone-boundary point k = (0.5, 0.5, −0.5) to Γ. The least direct gap lies at a point near k = (1, 0.25, 0). Here k is in the reciprocal axes of the conventional cell."], "on_the_method": {"known_error": "On compounds with a large volume per atom in our tests, it missed measured formation enthalpies by 0.06 eV per atom and volumes by 1.7% on average. Its competing phases and elements may have used any of our builds. Put on one zero, their energies agreed within 0.13 meV per atom in nine of ten, but about one magnetic run in fifty ended in another state."}}, "run_times": {"relaxation_and_ground_state": ["r²SCAN+rVV10 single point, 2 runs (7 atoms): 5 s (60 k-points, spin-polarised) and 10 s (240 k-points) on 4 vCPUs (AMD EPYC).", "r²SCAN+rVV10 relaxation (7 atoms, 60 k-points, 6 steps): 11 s on 4 vCPUs (AMD EPYC).", "r²SCAN+rVV10 single point with band energies, 3 runs (7 atoms, 60 k-points): from 9 s (bands at 41 k-points) to 13 s (bands at 110 k-points) on 4 vCPUs (AMD EPYC), summing to 32 s.", "Together these used 3.9 vCPU-minutes."]}}